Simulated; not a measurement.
{"formula": "V3Mo3B4", "space_group": "Amm2", "property": "plasma frequency and Fermi velocity", "method": {"name": "r²SCAN", "program": "The DFT code and BoltzTraP2 26.3.1", "known_error": "In our tests on 28 metals, its plasma frequencies missed the measured ones by 13% in the median and were mostly too high, most of all in the magnets Fe and FeSn, at 1.7 and 2.6 times the measured."}, "notes": ["BoltzTraP2 interpolated the bands from 771 irreducible k-points. The sums over the Fermi surface are at 300 K, without spin–orbit coupling. The plasma frequency is Drude's, unscreened. All electrons are taken to have one mean free path λ, which isn't calculated. Correlations that make electrons heavier are left out."], "values": {"plasma_frequency_eV": 3.91, "rms_fermi_velocity_1e5_m_per_s": 3.57, "resistivity_times_mean_free_path_1e-16_ohm_m2": 12.8, "lowest_plasma_frequency_eV": 3.38, "highest_plasma_frequency_eV": 4.17, "resistivity_times_mean_free_path_along_best_axis_1e-16_ohm_m2": 12.1, "resistivity_times_mean_free_path_along_worst_axis_1e-16_ohm_m2": 14.3}, "structure": {"cell": {"a": 3.096, "b": 8.244, "c": 8.263}, "sites": [["V", "2a", 0, 0, 0], ["V", "4e", 0.5, 0.2477, 0.0721], ["Mo", "2a", 0, 0, 0.6452], ["Mo", "4d", 0, 0.1789, 0.3217], ["B", "2b", 0.5, 0, 0.2052], ["B", "2b", 0.5, 0, 0.4343], ["B", "4e", 0.5, 0.1101, 0.8271]], "relaxed_in": "r²SCAN", "starting_structure": "a calculated one from the Alexandria database"}, "ground_state": {"method": "r²SCAN", "program": "dft", "energy_above_hull_meV_per_atom": 0, "magnetic_order": "none"}, "notes_on_the_results": {"notes": ["The plasma frequency is 4.17 eV along b, 4.12 along c and 3.38 along a, with a root mean square of 3.91. On their own k-mesh, these sums have 0.48 states per eV and atom at the Fermi level.", "The resistivity times λ is 12.1 × 10⁻¹⁶ Ω m² along b, 12.3 along c and 14.3 along a, with a harmonic mean of 12.8."]}, "run_times": {"this_property": ["r²SCAN single point with band energies (10 atoms, 400 k-points, bands at 118 k-points): 20 s on 4 vCPUs (AMD EPYC).", "r²SCAN single point with band energies, 4 runs (10 atoms, 400 k-points): from 12 s (bands at 320 k-points) to 22 s (bands at 771 k-points) on 16 vCPUs (AMD EPYC), summing to 62 s.", "BoltzTraP2, band interpolation and Boltzmann transport, 3 runs (10 atoms, 6 bands): from 5 s (118 irreducible k-points) to 8 s (771 irreducible k-points) on 4 vCPUs (AMD EPYC), summing to 18 s.", "Together these used 19 vCPU-minutes."]}}